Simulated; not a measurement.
{"formula": "C26H36N2O12Zn3", "space_group": "P-1", "property": "orbital make-up of the electronic states", "method": {"name": "r²SCAN+rVV10, with Löwdin's projections of the states", "program": "our DFT code", "known_error": "In our tests on 61 crystals, our DFT code and VASP agreed within 0.05 eV on a centre and 1 point on a share nine times in ten, but another choice of orbitals often changes a share by 10 to 60% of itself, and typically moves a centre by 0.1 eV, or by 0.3 for an early metal's d and 0.7 for a metal's p."}, "notes": ["Our DFT code projects the states on free atoms' orbitals, made orthogonal by Löwdin's method, and our own script averages over energy, so counts and shares are approximate.", "A shell's centre is the mean energy of the middle 80% of its filled states, over all its element's atoms, and its marks are the means around their 10% and 90% points. Its count includes its share of the bonds, so a formally empty shell has one too.", "What a shell has below the lowest energy that is counted, as in the 2s bands of N, O and F, is left out, so its count can be short.", "In our tests against measurement (in arXiv:1505.05245 and arXiv:2007.11150), r²SCAN put the d states of Zn and Cd 1.6 to 3.2 eV too high.", "Energies are from the valence-band top, and states are counted down to −12 eV, or −17 for Zn 3d. A shell may have gaps between its marks, so its centre is a mean and needn't be a level. Weight in a distant band can pull a mark far out, and the centre too.", "The shares of the highest filled and the lowest empty state are means over any states that are degenerate with them. Those within 0.3 eV can differ, since a flatter band nearby can outweigh that state.", "The rest of the states lies in shells that aren't named, such as most elements' outer s, or in no orbital, as between the atoms. Most metals' empty p shells aren't projected on, so their neighbours' counts and shares take in part of that weight.", "The remaining notes are on the crystal's structure and ground state.", "In a crystal of molecules, the gap in r²SCAN+rVV10 was typically 35 to 45% narrower than by G₀W₀ in our tests."], "caution": "The crystal's structure or ground state is in some doubt; see the notes after the results.", "structure": {"cell": {"a": 7.501, "b": 9.318, "c": 11.654, "alpha": 71.16, "beta": 75.8, "gamma": 71.25}, "sites": [["N", "2i", 0.4863, 0.1699, 0.6286], ["H", "2i", 0.0707, 0.1169, 0.3891], ["H", "2i", -0.0042, 0.2979, 0.2806], ["H", "2i", 0.1544, 0.6522, 0.0194], ["H", "2i", 0.0348, 0.5031, 0.0965], ["H", "2i", 0.1304, 0.7443, 0.3385], ["H", "2i", 0.1559, 0.5899, 0.556], ["H", "2i", 0.2111, 0.1641, 0.2403], ["H", "2i", 0.2306, 0.5026, 0.1539], ["H", "2i", 0.2205, 0.3613, 0.4286], ["H", "2i", 0.2356, 0.1645, 0.5169], ["H", "2i", 0.3062, 0.5102, 0.729], ["H", "2i", 0.2735, 0.2354, 0.0182], ["H", "2i", 0.3926, 0.384, -0.0165], ["H", "2i", 0.3787, 0.6648, 0.7467], ["H", "2i", 0.3775, 0.2059, 0.3705], ["H", "2i", 0.3671, 0.8972, 0.2251], ["H", "2i", 0.4288, 0.2774, 0.8754], ["H", "2i", 0.4495, 0.4962, 0.2963], ["Zn", "1a", 0, 0, 0], ["Zn", "2i", 0.2919, 0.066, 0.7435], ["C", "2i", 0.0255, 0.3245, 0.8078], ["C", "2i", 0.0405, 0.8978, 0.7581], ["C", "2i", 0.0674, 0.173, 0.2918], ["C", "2i", 0.1091, 0.5794, 0.1089], ["C", "2i", 0.2408, 0.7448, 0.383], ["C", "2i", 0.2543, 0.6603, 0.5042], ["C", "2i", 0.3179, 0.244, 0.4547], ["C", "2i", 0.408, 0.5812, 0.6921], ["C", "2i", 0.3951, 0.6652, 0.5601], ["C", "2i", 0.3723, 0.8289, 0.3197], ["C", "2i", 0.4056, 0.2685, -0.0271], ["C", "2i", 0.4279, 0.847, 0.9682], ["C", "2i", 0.4738, 0.249, 0.5102], ["O", "2i", -0.0165, 0.1215, 0.1282], ["O", "2i", 0.0659, 0.3845, 0.6972], ["O", "2i", 0.1018, 0.1769, 0.8582], ["O", "2i", 0.1545, -0.0277, 0.6798], ["O", "2i", 0.272, 0.8843, 0.036], ["O", "2i", 0.4586, 0.8967, 0.8518]], "relaxed_in": "r²SCAN+rVV10", "starting_structure": "a measured one from the Crystallography Open Database"}, "values": {"filled_shells": {"N 2p": {"electrons_per_atom": 3.7, "centre_eV": -4.46, "lower_mark_eV": -9.6, "upper_mark_eV": -1.2}, "H 1s": {"electrons_per_atom": 0.7, "centre_eV": -4.62, "lower_mark_eV": -8.7, "upper_mark_eV": -2.7}, "Zn 3d": {"electrons_per_atom": 9.9, "centre_eV": -4.12, "lower_mark_eV": -5.8, "upper_mark_eV": -2.4}, "C 2p": {"electrons_per_atom": 2.7, "centre_eV": -4.48, "lower_mark_eV": -7.8, "upper_mark_eV": -1.4}, "O 2p": {"electrons_per_atom": 4.8, "centre_eV": -3.03, "lower_mark_eV": -7.3, "upper_mark_eV": -0.4}}, "shares_within_0.3_eV_of_the_valence_band_top_percent": {"O 2p": 57, "C 2p": 32, "Zn 3d": 5, "H 1s": 4, "the rest": 2}, "shares_within_0.3_eV_of_the_conduction_band_bottom_percent": {"C 2p": 68, "N 2p": 23, "H 1s": 2, "O 2p": 1, "the rest": 6}, "shares_of_the_highest_filled_state_percent": {"O 2p": 71, "C 2p": 15, "Zn 3d": 10, "H 1s": 2, "the rest": 2}, "shares_of_the_lowest_empty_state_percent": {"C 2p": 67, "N 2p": 23, "H 1s": 3, "O 2p": 1, "the rest": 6}}, "ground_state": {"method": "r²SCAN+rVV10", "program": "our DFT code", "energy_above_hull_meV_per_atom": 108, "magnetic_order": "none"}, "notes_on_the_results": {"notes": ["The remaining notes are on the crystal's structure and ground state.", "The crystal's relaxation moved far from the starting structure.", "Its volume ends 9% smaller and its cell's b ends 8% shorter than in the measured structure from which it began. The calculation leaves out thermal and zero-point expansion."]}, "run_times": {"this_property": ["Our DFT code, r²SCAN+rVV10 single point with density of states (79 atoms, 36 k-points, 280-point k-mesh for the density of states): 5.5 min on 16 vCPUs (Intel Xeon)."]}}